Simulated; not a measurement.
{"formula": "Ga2Al", "space_group": "P4/mmm", "property": "electric field gradients and quadrupole couplings", "method": {"name": "r²SCAN", "program": "dft", "known_error": "In our tests on 74 crystals, 83 quadrupole couplings of various elements lay typically 10% from the measured ones, and within 25% four times in five, though small ones can be far off."}, "notes": ["The gradients are for atoms at rest. Vzz is the tensor's principal value of largest size. A coupling is the size of eQVzz/h, for the isotope's tabulated quadrupole moment Q (Stone, IAEA, INDC(NDS)-0833, 2021)."], "caution": "Some of these results are doubtful; see the notes after them.", "values": {"sites": {"Ga": {"Vzz_1e21_V_per_m2": -5.26, "asymmetry": 0.0, "isotope": "69Ga", "quadrupole_coupling_size_MHz": 21.8, "highest_NQR_line_MHz": 10.9}, "Al": {"Vzz_1e21_V_per_m2": -0.21, "asymmetry": 0.0, "Vzz_axis": "along c", "isotope": "27Al", "quadrupole_coupling_size_MHz": 0.735, "highest_NQR_line_MHz": 0.22}}}, "structure": {"cell": {"a": 2.943, "c": 6.162}, "sites": [["Ga", "2g", 0, 0, 0.2945], ["Al", "1c", 0.5, 0.5, 0]], "relaxed_in": "r²SCAN", "starting_structure": "a calculated one, made by putting other elements into a structure from the Materials Project or the Crystallography Open Database and relaxing it with the learned potential PET-OMat"}, "ground_state": {"method": "r²SCAN", "program": "dft", "energy_above_hull_meV_per_atom": 71, "magnetic_order": "none"}, "notes_on_the_results": {"notes": ["At Al, a coarser mesh of k-points changes the gradient by 11%.", "By Löwdin's projections, Al's p orbital along the axis of Vzz holds 0.65 electrons, and the two across it 0.63 each on average. These counts move charge from anions to cations, so they compare only between sites with like neighbours, and to about 0.03 electron. In our tests an imbalance of under 0.2 electron followed the gradient poorly.", "At Ga, a coarser mesh of k-points may change the gradient by up to a quarter, or by 0.04 × 10²¹ V/m² where it is small."]}, "run_times": {"this_property": ["r²SCAN single point with electric field gradients (3 atoms, 18,772 k-points): 9 s on 16 vCPUs (Intel Xeon).", "r²SCAN single point with electric field gradients (3 atoms, 7,056 k-points): 13 s on 4 vCPUs (AMD EPYC).", "r²SCAN single point (3 atoms, 3,872 k-points): 9 s on 4 vCPUs (AMD EPYC).", "Together these used 3.9 vCPU-minutes."]}}